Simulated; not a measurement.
{"formula": "MgTe2O5", "space_group": "Pbcn", "property": "Seebeck coefficient against doping and temperature", "of": {"carriers": "electrons"}, "method": {"name": "Boltzmann equation at a constant relaxation time, on r²SCAN's bands with spin–orbit coupling", "program": "The DFT code and BoltzTraP2 26.3.1", "known_error": "In our only tests with gaps over 1 eV in r²SCAN, on three oxides and TiCoSb, whose gaps reach 2.2 eV, it fell short of all 14 measured coefficients, typically by a third. Our checks add no k-points between the lines that a note describes, so a value can occasionally be off by several times what they show, above all where many bands cross near an edge, as in a supercell."}, "notes": ["Each mass is that of one parabolic band with as many electrons and the same conductivity or Seebeck coefficient.", "The values without an axis are for grains of all orientations side by side.", "While one sign of carrier conducts, the coefficient depends on how the relaxation time changes with energy, and not on its length. The second set of values has scattering in proportion to the density of states, which in doped crystals missed measurements by more, nearly always falling short, and sometimes had the wrong sign.", "The highest power factor is sought among the dopings of 10¹⁷ to 10²¹ per cm³ that give the coefficient the carriers' own sign, and leave the Fermi level within 0.5 eV of the gap.", "Doping only moves the Fermi level in the static crystal's bands, which is crude at 10²¹ per cm³. Phonon drag and polarons are left out, and whether the crystal can be so doped or so heated isn't calculated.", "The remaining notes are on the crystal's structure and ground state.", "The gap in r²SCAN is typically 20 to 30% too narrow, by our tests."], "structure": {"cell": {"a": 7.291, "b": 10.697, "c": 5.988}, "sites": [["Mg", "4c", 0, 0.0574, 0.25], ["Te", "8d", 0.1347, 0.3455, 0.009], ["O", "4c", 0, 0.4372, 0.25], ["O", "8d", 0.1485, 0.066, 0.5504], ["O", "8d", 0.1897, 0.2051, 0.1832]], "relaxed_in": "r²SCAN", "starting_structure": "a measured one from the Crystallography Open Database"}, "values": {"net_doping_per_cm3": [1e+18, 1e+19, 1e+20, 1e+21], "seebeck_coefficient_microvolt_per_K": {"300 K": [-542, -346, -171, -57], "600 K": [-658, -460, -269, -109], "900 K": [-719, -521, -325, -147]}, "seebeck_coefficient_with_scattering_by_density_of_states_microvolt_per_K": {"300 K": [-475, -279, -97, -9], "600 K": [-570, -373, -182, -48], "900 K": [-638, -440, -247, -92]}, "seebeck_coefficient_by_axis_microvolt_per_K": {"a": {"300 K": [-536, -340, -165, -43], "600 K": [-650, -452, -262, -111], "900 K": [-720, -522, -327, -158]}, "b": {"300 K": [-547, -351, -175, -52], "600 K": [-652, -455, -262, -87], "900 K": [-699, -501, -304, -115]}, "c": {"300 K": [-540, -344, -171, -63], "600 K": [-663, -466, -275, -120], "900 K": [-728, -530, -335, -158]}}, "conductivity_over_relaxation_time_1e18_per_ohm_m_s": {"300 K": [0.023, 0.23, 2.2, 16], "600 K": [0.019, 0.19, 1.8, 13], "900 K": [0.015, 0.15, 1.4, 12]}, "conductivity_over_relaxation_time_by_axis_1e18_per_ohm_m_s": {"a": {"300 K": [0.0098, 0.098, 0.92, 5.5], "600 K": [0.0073, 0.073, 0.69, 4.8], "900 K": [0.0057, 0.057, 0.55, 4.5]}, "b": {"300 K": [0.021, 0.21, 2.1, 15], "600 K": [0.017, 0.17, 1.6, 12], "900 K": [0.013, 0.13, 1.2, 9.4]}, "c": {"300 K": [0.039, 0.39, 3.7, 27], "600 K": [0.031, 0.31, 3.0, 24], "900 K": [0.026, 0.26, 2.5, 22]}}, "fermi_level_above_the_conduction_band_bottom_eV": {"300 K": [-0.1, -0.03, 0.04, 0.17], "600 K": [-0.26, -0.14, -0.02, 0.15], "900 K": [-0.46, -0.28, -0.1, 0.12]}, "conductivity_mass_in_electron_masses": {"300 K": [1.2, 1.2, 1.3, 1.8], "600 K": [1.5, 1.5, 1.6, 2.1], "900 K": [1.9, 1.9, 2.0, 2.4]}, "seebeck_mass_in_electron_masses": {"300 K": [1.5, 1.5, 1.6, 1.9], "600 K": [1.8, 1.8, 1.8, 2.0], "900 K": [1.9, 1.9, 1.9, 2.0]}, "highest_power_factor_over_relaxation_time_1e10_W_per_m_K2_s": {"300 K": 8.1, "600 K": 18, "900 K": 26}, "doping_at_that_power_factor_per_cm3": {"300 K": 4e+20, "600 K": 5e+20, "900 K": 7e+20}, "seebeck_coefficient_at_that_power_factor_microvolt_per_K": {"300 K": -106, "600 K": -157, "900 K": -169}, "gap_of_these_bands_eV": 2.69}, "ground_state": {"method": "r²SCAN", "program": "dft", "energy_above_hull_meV_per_atom": 10, "magnetic_order": "none"}, "notes_on_the_results": {"notes": ["The bands have a gap of 2.69 eV, against a gap of 2.74 eV without spin–orbit coupling.", "Within 0.3 eV of their bottom, the conduction bands have minima at Γ (one valley), at a point near k = (0.5, 0.5, 0.17) (2 valleys, 0.10 eV higher) and at a point near k = (0.5, 0.5, 0.18) (2 valleys, 0.20 eV higher). Here k is in the reciprocal axes of the conventional cell. Valleys with a barrier of under 15 meV between them count as one. Where two bands cross, the interpolation can make the crossing look like a valley.", "The sums count the calculated bands' states within 1.2 eV of the band edges, with BoltzTraP2's limit on the Fermi function's argument (fd._FD_XMAX) set to 60. For the second set, our script finds the mean squared velocity at each energy in bins of 0.005 meV, on up to eight randomly shifted k-meshes.", "BoltzTraP2 interpolated the bands from 558 k-points that symmetry leaves distinct, and misses further points near the edges by about 2 meV. The crystal's lattice planes lie up to 10.7 Å apart, so each k-point near a band edge was put on a line of 16 across the zone, at right angles to those planes. As a check, the sums were repeated with lines of half as many, and with a Fourier series that is smoother from one line to the next, each time with other random shifts. That changes the given tables of Seebeck coefficients and conductivities by 2% or less, with a coefficient's size taken as at least 86 μV/K and at most 500."]}, "run_times": {"this_property": ["r²SCAN+SOC single point with band energies, 3 runs (32 atoms, 24 k-points): from 22 s (bands at 24 k-points) to 83 s (bands at 77 k-points) on 16 vCPUs (AMD EPYC), summing to 3.1 min.", "r²SCAN+SOC single point with band energies, 3 runs (32 atoms, 24 k-points): from 2.5 min (bands at 139 k-points) to 4.0 min (bands at 140 k-points) on 16 vCPUs (Intel Xeon), summing to 9.2 min.", "BoltzTraP2, band interpolation and Boltzmann transport, 3 runs (32 atoms, 10 bands): from 11 s (297 irreducible k-points) to 14 s (558 irreducible k-points) on 4 vCPUs (Intel Xeon), summing to 38 s.", "BoltzTraP2, band interpolation and search for valleys (32 atoms, 10 bands, 146 irreducible k-points): 2 s on 4 vCPUs (AMD EPYC).", "Together these used 3.3 vCPU-hours."]}}